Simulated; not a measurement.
{"formula": "C4H5NO3", "space_group": "P2_12_12_1", "property": "refractive index and optical absorption", "method": {"name": "r²SCAN+rVV10 by independent particles, moved to HSE06's gap, without excitons, local fields, phonons or spin–orbit coupling", "program": "dft", "known_error": "In our tests on three crystals of molecules or rare-gas atoms the refractive index was 6 to 9% too high, partly because their relaxed cells are denser than the measured ones."}, "notes": ["Local fields, which are strong in a molecule or a molecular ion, would lower the index most along its bonds, and can halve the birefringence, though they hardly changed a carbonate's.", "The onsets rest on HSE06's gap, which is too narrow in such crystals, and leave out excitons, which lower a real edge and so take back much of that error, or reverse it. In our two tests, that gap lay 0.3 and 0.4 eV above the measured edge of absorption.", "Coordinates of k are in the reciprocal axes of the conventional cell.", "The remaining notes are on the crystal's structure and ground state.", "In a crystal of molecules, the gap in r²SCAN+rVV10 was typically 35 to 45% narrower than by G₀W₀ in our tests."], "structure": {"cell": {"a": 5.36, "b": 6.984, "c": 12.285}, "sites": [["C", "4a", 0.0384, 0.1011, 0.2059], ["C", "4a", 0.1433, 0.5761, 0.4731], ["C", "4a", 0.176, 0.9593, 0.1363], ["C", "4a", 0.1831, 0.6663, 0.3636], ["H", "4a", 0.0171, 0.7766, 0.9205], ["H", "4a", 0.0169, 0.5362, 0.217], ["H", "4a", 0.1684, 0.2174, 0.2242], ["H", "4a", 0.1404, 0.3847, 0.8306], ["H", "4a", 0.1972, 0.8208, 0.3734], ["O", "4a", 0.1581, 0.8521, 0.9532], ["O", "4a", 0.1384, 0.1346, 0.6598], ["O", "4a", 0.2404, 0.4053, 0.0568], ["N", "4a", 0.0609, 0.9541, 0.0373]], "relaxed_in": "r²SCAN+rVV10", "starting_structure": "a measured one from the Crystallography Open Database"}, "values": {"refractive_index_at_long_wavelengths": 1.65, "electronic_permittivity": 2.72, "refractive_index_at_589_nm": 1.67, "refractive_index_at_589_nm_by_polarisation": {"along a": 1.7, "along b": 1.59, "along c": 1.72}, "birefringence_at_long_wavelengths": 0.122, "birefringence_at_589_nm": 0.133, "abbe_number": 42, "onset_of_direct_absorption_at_1_per_μm_eV": 5.83, "onset_above_band_gap_eV": 0.0, "onset_of_direct_absorption_at_10_per_μm_eV": 5.84, "direct_absorption_at_589_nm_per_μm": 0, "efficiency_of_an_ideal_solar_cell_0.5_μm_thick_by_direct_absorption_percent": 0.0}, "ground_state": {"method": "r²SCAN+rVV10", "program": "dft", "energy_above_hull_meV_per_atom": 297, "magnetic_order": "none"}, "notes_on_the_results": {"notes": ["Every transition is moved up by 1.21 eV, which makes the least direct gap 5.83 eV, as in HSE06. That is also its band gap, to within 0.02 eV.", "The transition across r²SCAN+rVV10's least direct gap, at a point near k = (0.09, 0.03, 0), is weak: its Kane energy 2|p|²/m is 0.20 eV, as a mean over polarisations (0.00 along a, 0.22 along b and 0.38 along c). The first transition at that point whose mean Kane energy is 1 eV or more lies 0.23 eV higher. But absorption is strong just above that gap, so the transition across the least direct gap doesn't describe the edge.", "Up to 13 eV, the mean ε₂, smoothed by 0.1 eV, has 5 peaks, of which the lowest in energy and the most prominent are 4.2 at 6.0 eV, 3.0 at 8.0 eV, 1.0 at 9.3 eV and 2.4 at 11.0 eV.", "The remaining notes are on the crystal's structure and ground state.", "Its volume ends 6% smaller than in the measured structure from which it began. The calculation leaves out thermal and zero-point expansion.", "Another structure of this formula, a measured one (COD 2015322) in space group P2_1/c, made of separate C₄H₅O₃N molecules whose atoms are bonded differently, lies 80 meV per atom below the crystal."]}, "run_times": {"this_property": ["HSE06 single point with band energies (52 atoms, 18 k-points, bands at 10 k-points): 69 s on 16 vCPUs (Intel Xeon).", "r²SCAN+rVV10 single point with independent-particle optics (52 atoms, 40 k-points, 20-point k-mesh for the optics, 206 bands, k·p interpolation between the k-points): 51 s on 16 vCPUs (Intel Xeon).", "r²SCAN+rVV10 single point with independent-particle optics (52 atoms, 40 k-points, 1 k-point for the optics, 81 empty bands): 41 s on 16 vCPUs (Intel Xeon).", "Together these used 43 vCPU-minutes."]}}